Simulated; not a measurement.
{"material": "amorphous SiO₂/largely crystalline HfO₂ with an oxide layer of 75% Zr and 25% Pm", "family": "dipole layers between amorphous silica and largely crystalline hafnia", "design": {"dopant": "Zr", "codopant": "Pm", "share": 25}, "added_cations_1e14_per_cm2": {"Pm": 1.81, "Zr": 5.44}, "method": "Learned potentials made this structure. NEP89 quenched the two films, and PET-MAD relaxed them, and then, with every mass set to 25 u, melted the middle of the stack at 5000 K, held it at 3200 K for 4.5 ps, cooled it to 1400 K in 9 ps and then to 100 K, and relaxed it. r²SCAN in our DFT code at 500 eV (PAW, Γ point, dipole correction) then relaxed it for up to 12 steps, towards 0.12 eV/Å. Atoms tagged 0 stayed where the potentials put them, and those tagged 2 moved as one body. The undoped stacks' and crystalline oxides' values were calculated beforehand in our DFT code, with the same PAW files. A threshold shift is the vacuum step of a blank, which is the same stack with a layer of HfO₂, less this stack's. The learned potential is poor for open 4f shells, so it melted La in place of Pm, and only the DFT relaxation tells the two apart. There Pm is trivalent, with its 4f electrons held in the core, so their levels are left out of the gap.", "check_against_measurements": "This method missed its check: for six elements, differences between mean shifts were 0.32 V off, where 0.25 was allowed and predicting no change gives 0.44. That supports a large change's direction, and not its size. The other quantities are unchecked. No measured shift was compared for Pm. No measured shift was compared for Zr.", "limits": "There is no silicon channel, gate metal or fixed charge, and the layer was put at the interface by hand. The potentials have no explicit long-range electrostatics. PET-MAD's energies favour large dipoles more than r²SCAN's do, so it probably exaggerates differences between layers. The slab's free faces can set its gap. The melt's height is fixed by an assumed volume for each oxide, which the added thickness mostly repeats.", "note": "This is one small glass. Its step scatters from glass to glass by 0.6 to 1.2 V, depending on the layer, so only the mean of many is a prediction. A state's shares are as our DFT code divides it among the atoms, and another division would give other shares.", "caution": "Some of these results are doubtful; see the notes after them.", "zero_of_the_shifts": "The blank only adds HfO₂ to HfO₂, which should shift nothing, yet its vacuum step lies 0.26 ± 0.05 V from that of the stack with no layer, for an unknown cause. So the zero of these shifts is unsure by about that much, and those from the blank were mostly more negative than the measured ones. This layer's mean shift is negative from the blank and positive from the stack with no layer, so the calculation doesn't show which way it moves a threshold.", "threshold_shift_of_all_cells_V": {"mean": -0.224, "standard_error": 0.069, "cells": 126, "mean_from_the_stack_with_no_layer": 0.037}, "r2SCAN": {"vacuum_step_hafnia_less_silica_eV": -0.917, "slab_gap_eV": 4.24, "highest_filled_state_shares": {"O": 0.93, "Si": 0.0, "Hf": 0.01, "Zr": 0.04, "Pm": 0.01}, "lowest_empty_state_shares": {"O": 0.36, "Si": 0.01, "Hf": 0.07, "Zr": 0.54, "Pm": 0.02}, "threshold_shift_V": -0.676, "largest_force_left_eV_per_angstrom": 0.085, "dopants": {"Pm": {"effective_coordination_number": 5.31, "oxygen_bond_angstrom": 2.443, "share_of_its_oxygens_on_Si": 0.33, "share_of_its_oxygens_on_Hf": 0.42}, "Zr": {"effective_coordination_number": 4.76, "oxygen_bond_angstrom": 2.056, "share_of_its_oxygens_on_Si": 0.39, "share_of_its_oxygens_on_Hf": 0.43}}, "Si_O_Si_bridges": 43, "oxygens_on_one_Si": 10, "O_O_bonds": 0}, "structure_from_the_learned_potentials": {"cell_angstrom": [10.5, 10.5, 29.0], "elements": "O O O Si O O Si O O Si Si Si O O Si Si O Si O Si O Si Si Si O O Si O Si O O O Si Si O O Si O O Si O O Si O O O O O O O O O O Si O Si Si O O Si O O O O O O O O Si O O O O O O O Hf Hf Hf Hf Hf Hf O Hf O Hf O O O O Hf O Hf O O O Hf O O Hf O O O O O O Hf Hf O O O O Hf Hf O O O O O O O O O O Hf O O O O O Hf Hf Hf Hf O Hf O Hf O O O O O Hf O O O O Zr Zr O O O O Pm Pm Zr O O Zr O O Zr O O O Zr", "tags": "10010000100000111011110111110010001010000100001011110011000110000111010121122221211111121222112222112211111121212121211121222121221122221212122111111111111111111111111", "positions_angstrom": [[0.575, 2.332, 12.006], [1.394, 6.51, 7.39], [8.62, 4.161, 5.133], [0.475, 6.119, 10.926], [8.257, 10.079, 8.672], [5.277, 7.773, 5.604], [3.845, 8.242, 6.172], [9.301, 0.424, 6.571], [5.224, 8.593, 9.933], [4.896, 7.31, 8.883], [1.675, 0.043, 8.758], [8.517, 4.153, 8.261], [9.757, 8.275, 7.304], [2.667, 0.768, 7.721], [8.391, 10.17, 10.335], [6.913, 2.319, 11.026], [5.612, 2.491, 11.976], [6.628, 7.547, 6.458], [4.232, 6.482, 10.151], [2.619, 10.151, 11.705], [4.06, 2.143, 9.919], [5.996, 9.105, 15.123], [4.367, 3.67, 6.175], [4.479, 7.843, 11.179], [9.866, 0.152, 10.888], [9.612, 5.59, 11.683], [8.197, 4.952, 11.214], [1.068, 7.05, 12.092], [2.022, 5.938, 6.007], [6.277, 7.185, 8.025], [8.058, 8.774, 11.113], [3.202, 4.806, 6.041], [3.911, 0.792, 6.711], [8.727, 9.536, 7.222], [6.509, 2.695, 9.487], [3.847, 7.892, 7.776], [0.02, 0.813, 12.229], [3.892, 2.138, 5.753], [4.679, 3.568, 7.765], [0.535, 7.675, 8.11], [0.061, 2.708, 6.301], [8.02, 3.368, 11.577], [7.195, 4.681, 5.803], [7.486, 8.92, 6.39], [1.434, 8.998, 8.354], [0.747, 5.16, 5.291], [9.477, 0.758, 13.436], [3.81, 9.864, 5.93], [0.202, 6.949, 9.559], [7.383, 0.785, 10.95], [4.403, 9.114, 15.016], [3.741, 0.708, 12.194], [7.202, 4.192, 7.341], [10.064, 4.243, 5.952], [4.236, 6.544, 17.265], [1.472, 3.688, 12.178], [5.148, 2.332, 8.693], [7.341, 6.294, 5.742], [0.371, 0.977, 8.557], [4.086, 2.176, 11.551], [2.149, 0.14, 10.263], [2.702, 7.331, 5.418], [9.688, 4.899, 7.404], [8.979, 2.593, 8.377], [5.714, 4.137, 5.325], [1.316, 4.706, 10.894], [3.037, 3.24, 12.181], [8.247, 4.986, 9.597], [9.943, 1.676, 7.426], [1.044, 4.496, 13.588], [5.21, 1.019, 7.706], [3.152, 8.644, 11.658], [9.975, 0.775, 23.867], [3.639, 0.874, 16.712], [8.486, 4.328, 18.114], [1.226, 3.168, 21.851], [2.978, 4.586, 22.333], [1.226, 1.923, 23.439], [8.231, 7.168, 23.442], [10.014, 5.667, 18.538], [6.478, 4.587, 22.332], [8.25, 3.123, 19.697], [1.203, 6.71, 18.153], [8.24, 8.171, 19.713], [1.509, 9.452, 18.063], [3.147, 0.381, 18.681], [6.417, 3.927, 20.177], [8.237, 8.417, 21.86], [2.871, 1.849, 20.092], [1.227, 5.696, 22.052], [9.978, 9.832, 22.345], [1.229, 8.418, 21.859], [1.138, 2.872, 19.668], [8.323, 9.778, 18.484], [9.982, 8.464, 23.822], [2.977, 8.466, 23.815], [8.227, 1.921, 23.437], [2.975, 3.218, 23.808], [1.876, 2.242, 15.222], [7.675, 3.23, 16.497], [9.976, 3.217, 23.813], [4.726, 0.448, 22.049], [9.966, 7.027, 20.024], [6.487, 9.627, 20.206], [4.713, 9.375, 18.261], [4.135, 3.723, 17.904], [4.838, 8.068, 19.759], [2.873, 5.502, 18.186], [4.729, 5.7, 22.044], [9.85, 10.426, 16.322], [6.475, 3.217, 23.803], [2.868, 4.38, 20.084], [2.975, 9.834, 22.342], [6.442, 0.049, 18.313], [2.982, 6.023, 23.861], [8.672, 7.094, 17.77], [8.229, 0.444, 22.053], [9.982, 4.326, 20.202], [5.043, 1.302, 19.081], [2.958, 9.525, 20.246], [2.977, 0.778, 23.864], [7.216, 4.994, 15.727], [1.225, 0.446, 22.054], [4.724, 3.174, 21.849], [6.476, 9.835, 22.341], [7.411, 1.952, 18.18], [6.479, 6.024, 23.86], [6.993, 1.801, 15.346], [8.233, 3.168, 21.851], [8.23, 5.697, 22.049], [10.247, 0.147, 18.326], [4.563, 3.092, 19.773], [4.725, 1.923, 23.433], [4.73, 7.17, 23.439], [9.978, 6.022, 23.865], [9.978, 4.583, 22.337], [7.026, 9.63, 13.912], [1.229, 7.169, 23.444], [2.49, 4.75, 16.135], [6.48, 8.466, 23.813], [3.134, 6.99, 19.738], [4.728, 8.422, 21.857], [6.474, 0.777, 23.862], [1.352, 8.139, 19.703], [6.558, 7.108, 19.648], [0.91, 4.108, 18.005], [1.324, 10.352, 12.705], [9.449, 2.708, 15.868], [0.459, 6.611, 13.947], [7.372, 7.806, 12.678], [10.094, 5.617, 15.725], [1.803, 7.64, 14.831], [4.748, 3.938, 14.912], [9.822, 1.782, 19.606], [2.232, 9.977, 15.469], [4.252, 6.234, 15.076], [8.375, 0.45, 15.045], [1.36, 1.448, 18.179], [6.744, 9.846, 16.373], [8.23, 6.605, 15.868], [10.247, 9.551, 20.11], [5.321, 7.632, 12.524], [0.689, 3.749, 15.723], [9.0, 7.396, 14.027], [7.162, 5.923, 11.937], [6.473, 7.503, 15.091], [3.661, 2.915, 16.048]]}, "structure_after_r2SCAN": {"cell_angstrom": [10.5, 10.5, 29.0], "elements": "O O O Si O O Si O O Si Si Si O O Si Si O Si O Si O Si Si Si O O Si O Si O O O Si Si O O Si O O Si O O Si O O O O O O O O O O Si O Si Si O O Si O O O O O O O O Si O O O O O O O Hf Hf Hf Hf Hf Hf O Hf O Hf O O O O Hf O Hf O O O Hf O O Hf O O O O O O Hf Hf O O O O Hf Hf O O O O O O O O O O Hf O O O O O Hf Hf Hf Hf O Hf O Hf O O O O O Hf O O O O Zr Zr O O O O Pm Pm Zr O O Zr O O Zr O O O Zr", "tags": "10010000100000111011110111110010001010000100001011110011000110000111010121122221211111121222112222112211111121212121211121222121221122221212122111111111111111111111111", "positions_angstrom": [[0.61, 2.189, 11.812], [1.394, 6.51, 7.39], [8.62, 4.161, 5.133], [0.496, 6.013, 10.829], [8.257, 10.079, 8.672], [5.277, 7.773, 5.604], [3.845, 8.242, 6.172], [9.301, 0.424, 6.571], [5.229, 8.539, 9.977], [4.896, 7.31, 8.883], [1.675, 0.043, 8.758], [8.517, 4.153, 8.261], [9.757, 8.275, 7.304], [2.667, 0.768, 7.721], [8.412, 10.076, 10.312], [6.96, 2.245, 10.997], [5.653, 2.433, 11.937], [6.628, 7.547, 6.458], [4.18, 6.439, 10.085], [2.658, 10.115, 11.68], [4.064, 2.114, 9.894], [5.919, 8.955, 14.851], [4.367, 3.67, 6.175], [4.432, 7.737, 11.168], [9.94, -0.047, 10.785], [9.628, 5.559, 11.643], [8.229, 4.86, 11.2], [1.212, 6.862, 11.982], [2.022, 5.938, 6.007], [6.277, 7.185, 8.025], [8.056, 8.652, 11.004], [3.202, 4.806, 6.041], [3.911, 0.792, 6.711], [8.727, 9.536, 7.222], [6.527, 2.646, 9.472], [3.847, 7.892, 7.776], [0.054, 0.69, 12.1], [3.892, 2.138, 5.753], [4.679, 3.568, 7.765], [0.535, 7.675, 8.11], [0.061, 2.708, 6.301], [8.1, 3.27, 11.53], [7.195, 4.681, 5.803], [7.486, 8.92, 6.39], [1.434, 8.998, 8.354], [0.747, 5.16, 5.291], [9.427, 0.663, 13.212], [3.81, 9.864, 5.93], [0.177, 6.922, 9.528], [7.449, 0.719, 10.942], [4.329, 8.921, 14.773], [3.779, 0.669, 12.167], [7.202, 4.192, 7.341], [10.064, 4.243, 5.952], [4.318, 6.343, 17.053], [1.456, 3.568, 12.003], [5.148, 2.332, 8.693], [7.341, 6.294, 5.742], [0.371, 0.977, 8.557], [4.124, 2.137, 11.519], [2.176, 0.128, 10.254], [2.702, 7.331, 5.418], [9.688, 4.899, 7.404], [8.979, 2.593, 8.377], [5.714, 4.137, 5.325], [1.241, 4.552, 10.698], [3.04, 3.198, 12.083], [8.245, 4.972, 9.592], [9.943, 1.676, 7.426], [0.992, 4.355, 13.387], [5.21, 1.019, 7.706], [3.154, 8.604, 11.642], [9.981, 0.448, 23.463], [3.641, 0.705, 16.347], [8.454, 4.127, 17.736], [1.232, 2.842, 21.447], [2.984, 4.259, 21.928], [1.232, 1.596, 23.035], [8.238, 6.841, 23.038], [10.025, 5.426, 18.153], [6.484, 4.26, 21.927], [8.257, 2.876, 19.29], [1.225, 6.447, 17.782], [8.235, 7.897, 19.325], [1.539, 9.201, 17.621], [3.176, 0.138, 18.299], [6.424, 3.663, 19.786], [8.243, 8.09, 21.455], [2.887, 1.59, 19.7], [1.234, 5.369, 21.648], [9.985, 9.505, 21.941], [1.235, 8.091, 21.454], [1.138, 2.59, 19.28], [8.334, 9.548, 18.132], [9.988, 8.137, 23.417], [2.983, 8.139, 23.411], [8.233, 1.594, 23.033], [2.982, 2.892, 23.403], [1.855, 2.072, 14.902], [7.617, 3.071, 16.116], [9.982, 2.89, 23.408], [4.733, 0.121, 21.644], [9.981, 6.753, 19.653], [6.482, 9.317, 19.816], [4.735, 9.14, 17.866], [4.173, 3.493, 17.512], [4.836, 7.768, 19.314], [2.902, 5.26, 17.849], [4.735, 5.373, 21.64], [9.884, 10.2, 15.953], [6.481, 2.89, 23.399], [2.868, 4.097, 19.687], [2.981, 9.507, 21.937], [6.452, -0.184, 17.987], [2.988, 5.696, 23.456], [8.676, 6.889, 17.463], [8.235, 0.117, 21.648], [9.998, 4.047, 19.796], [5.06, 1.054, 18.732], [2.962, 9.244, 19.833], [2.983, 0.451, 23.459], [7.243, 4.822, 15.299], [1.231, 0.119, 21.65], [4.731, 2.847, 21.444], [6.483, 9.508, 21.936], [7.41, 1.724, 17.782], [6.485, 5.697, 23.455], [6.903, 1.64, 14.996], [8.239, 2.842, 21.446], [8.236, 5.37, 21.644], [10.254, -0.115, 17.959], [4.576, 2.838, 19.382], [4.732, 1.597, 23.029], [4.736, 6.843, 23.034], [9.984, 5.695, 23.46], [9.985, 4.257, 21.932], [6.918, 9.493, 13.624], [1.235, 6.842, 23.039], [2.502, 4.608, 15.794], [6.486, 8.139, 23.408], [3.119, 6.705, 19.413], [4.734, 8.095, 21.452], [6.481, 0.45, 23.457], [1.366, 7.869, 19.308], [6.562, 6.822, 19.258], [0.903, 3.834, 17.616], [1.355, 10.275, 12.68], [9.391, 2.49, 15.528], [0.471, 6.476, 13.811], [7.346, 7.666, 12.55], [10.082, 5.438, 15.515], [1.842, 7.479, 14.672], [4.761, 3.901, 14.597], [9.813, 1.521, 19.193], [2.168, 9.816, 15.242], [4.222, 6.153, 14.854], [8.329, 0.306, 14.792], [1.366, 1.181, 17.804], [6.732, 9.702, 16.05], [8.191, 6.438, 15.593], [10.278, 9.271, 19.706], [5.26, 7.399, 12.48], [0.658, 3.529, 15.459], [9.017, 7.329, 13.857], [7.139, 5.759, 11.916], [6.427, 7.36, 14.865], [3.681, 2.771, 15.649]]}, "notes_on_the_results": {"known_limit": "Where our DFT code holds a lanthanide's 4f shell in the core, it uses pslibrary's PAW files with an added f projector. That projector was set by agreement with VASP, so a repeat in VASP isn't wholly independent. "}, "run_times": ["melt and quench of 2 cells with the learned potential PET-MAD, 64 runs (167 atoms): 2,367 to 5,759 s each on 4 vCPUs (AMD EPYC, Intel Xeon).", "r²SCAN relaxation in our DFT code, 127 runs (167 atoms): 127 to 958 s each on 16 vCPUs (AMD EPYC, Intel Xeon).", "HSE06 single point in our DFT code, 4 runs (167 atoms): 510 to 1,216 s each on 16 vCPUs (AMD EPYC, Intel Xeon)."]}